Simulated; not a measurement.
{"material": "amorphous SiO₂/largely crystalline HfO₂ with an oxide layer of 50% Al and 50% Tm", "family": "dipole layers between amorphous silica and largely crystalline hafnia", "design": {"dopant": "Tm", "codopant": "Al", "share": 50}, "added_cations_1e14_per_cm2": {"Al": 3.63, "Tm": 3.63}, "method": "Learned potentials made this structure. NEP89 quenched the two films, and PET-MAD relaxed them, and then, with every mass set to 25 u, melted the middle of the stack at 5000 K, held it at 3200 K for 4.5 ps, cooled it to 1400 K in 9 ps and then to 100 K, and relaxed it. r²SCAN in our DFT code at 500 eV (PAW, Γ point, dipole correction) then relaxed it for up to 12 steps, towards 0.12 eV/Å. Atoms tagged 0 stayed where the potentials put them, and those tagged 2 moved as one body. The undoped stacks' and crystalline oxides' values were calculated beforehand in our DFT code, with the same PAW files. A threshold shift is the vacuum step of a blank, which is the same stack with a layer of HfO₂, less this stack's. The learned potential is poor for open 4f shells, so it melted Lu in place of Tm, and only the DFT relaxation tells the two apart. There Tm is trivalent, with its 4f electrons held in the core, so their levels are left out of the gap.", "check_against_measurements": {"summary": "This method missed its check against measured shifts twice. At first, against the stack with no layer, only three of La, Al, Y, Mg and Sc had the right sign, where four were asked. The blank was brought in after that, and Ti, Ta, Sr and three lanthanides were tried, the last with Y standing in for them in the melt. Differences between layers were then 0.32 V off (root mean square), where 0.25 was allowed and predicting no change gives 0.44. Against the blank, ten of the 11 shifts were too negative, and two of the three measured as positive weren't reproduced. The most negative shift was about twice the largest reported for it, and for the four new elements with negative measured shifts, differences were no better than predicting none. So the check supports a large change's direction, and not its size. Most measured doses are unknown, and two values are inferred from abstracts. The other elements, and the gap, thickness and energy, are unchecked.", "properties": {"threshold shift": {"bar": "missed, with differences between layers 0.32 V off, where 0.25 was allowed and predicting no change gives 0.44, and two of three measured positive shifts not reproduced", "least_change_taken_as_resolved": "0.75 V"}}}, "limits": "There is no silicon channel, gate metal or fixed charge, and the layer was put at the interface by hand. The potentials have no explicit long-range electrostatics. PET-MAD's energies favour large dipoles more than r²SCAN's do, so it probably exaggerates differences between layers. The slab's free faces can set its gap. The melt's height is fixed by an assumed volume for each oxide, which the added thickness mostly repeats.", "caution": "Some of these results are doubtful; see the notes after them.", "zero_of_the_shifts": "The blank only adds HfO₂ to HfO₂, which should shift nothing, yet its vacuum step lies 0.26 ± 0.05 V from that of the stack with no layer, for an unknown cause. So the zero of these shifts is unsure by about that much, and those from the blank were mostly more negative than the measured ones. This layer's mean shift is negative from the blank and positive from the stack with no layer, so the calculation doesn't show which way it moves a threshold.", "cells": 127, "threshold_shift_V": {"mean": -0.088, "standard_error": 0.086}, "added_thickness_angstrom": {"mean": 2.242, "standard_error": 0.02}, "slab_gap_r2SCAN_plus_HSE06_opening_eV": {"mean": 4.952, "standard_error": 0.05}, "energy_per_cation_from_crystalline_oxide_eV": {"mean": 0.296, "standard_error": 0.03}, "single_cells_shifts_V": [0.86, 0.28, -0.97, -0.64, -1.11, 0.98, 1.2, 0.21, -0.41, -0.38, -0.53, -1.45, -1.47, -0.77, 0.85, 1.16, 0.89, -0.25, 0.17, 0.27, -1.74, 0.82, -1.11, 0.06, 0.25, 0.53, -1.16, 0.58, 0.9, 0.76, 0.32, -0.81, -0.63, 1.91, 0.15, -1.35, 0.38, 0.59, 0.07, -0.38, 0.9, 0.72, 0.18, -0.37, -0.06, -0.44, -0.11, 0.72, 1.58, 0.41, 0.3, -2.51, -1.59, -0.03, 1.08, 0.33, -1.64, -1.01, -0.15, -0.55, 0.4, 0.29, -1.3, -1.71, 1.2, -0.84, -0.08, -0.63, -1.16, -0.55, -0.24, 3.06, 0.88, 0.31, 0.25, 0.62, 1.19, -1.36, -0.67, -0.24, -0.96, -0.84, 0.56, 0.15, 0.42, 0.68, 1.14, -0.69, -0.48, -0.02, -0.25, 0.35, 1.48, -1.54, -0.92, -0.27, 0.52, 0.19, -1.34, -1.14, -0.6, -0.93, 1.54, 1.87, -0.51, 1.76, -1.01, -1.36, -2.26, -0.95, -1.62, -0.32, 0.13, 1.02, -0.69, 0.59, -1.69, -0.17, -0.9, -0.46, 1.62, 0.43, 0.83, -0.12, -0.94, 1.1, -0.87], "report": "Means over 127 cells, each ± its standard error. Learned potentials melted, quenched and relaxed them, and r²SCAN relaxed their middles further.\nLeft out: 1 because an atom of the melt reached an outer face.\nThreshold shift from the blank: −0.09 ± 0.09 V. Single cells scatter by 0.97 V, with quartiles of −0.84, −0.08 and +0.59 V.\nThat is a dipole of −0.03 ± 0.03 D for each added cation, counted positive where the hafnia's side is positive.\nFrom the stack with no layer, the shift would be +0.17 ± 0.09 V. The check against measurements didn't settle which zero is better.\nFormal ionic charges on the same atoms, with no electronic screening, would give −0.21 ± 0.30 V from the blank.\nIn 4 of the cells, HSE06 at fixed atoms moves the shift by −0.01 ± 0.02 V. That isn't included.\nMeasured with Al alone, in other stacks: +40 mV for each 10¹⁴/cm² (Suarez-Segovia et al., IEEE Electron Device Letters), and +0.12 V for 0.56 nm of its oxide (Zheng et al., IEEE Transactions on Electron Devices, 2022).\nNo measured shift was compared for Tm.\nAl: effective coordination number 4.1, with Al–O bonds of 1.79 Å. Of its oxygens, 38% also bind Si and 59% Hf. Its depths have a standard deviation of 2.0 Å.\nTm: effective coordination number 5.1, with Tm–O bonds of 2.21 Å. Of its oxygens, 46% also bind Si and 58% Hf. Its depths have a standard deviation of 1.8 Å.\nAgainst the stack with no layer, Si–O–Si bridges change by −2.9 ± 0.2 a cell, and oxygens on just one Si by +5.8 ± 0.4. Against the blank, whose HfO₂ itself opens about two bridges, they change by −0.8 ± 0.2 and +1.7 ± 0.4.\nThickness added to the stack with no layer: +2.24 ± 0.02 Å. The melt was held 2.26 Å taller, by an assumed 31.2 Å³ for each added cation with its oxygen, so this thickness mostly repeats an input.\nGap of the whole slab: 4.95 ± 0.05 eV, against 5.09 in the blank. It is r²SCAN's mean of 3.88 eV, plus the 1.07 eV that HSE06 adds in 4 of the cells.\nIn r²SCAN the highest filled state lies 95% on O, with 34% in the two unmelted outer layers. In r²SCAN the lowest empty state lies 49% on Hf, 45% on O, with 63% in the two unmelted outer layers. A state's shares are as our DFT code divides it among the atoms, and another division would give other shares.\nEnergy to take in a cation from Al₂O₃ (space group 167, relaxed in r²SCAN in VASP) and Tm₂O₃ (space group 206, relaxed in r²SCAN in VASP): +0.30 ± 0.03 eV. It includes what the fast quench leaves in the glass.\nThe learned potential is poor for open 4f shells, so it melted Lu in place of Tm, and only the DFT relaxation tells the two apart. There Tm is trivalent, with its 4f electrons held in the core, so their levels are left out of the gap.\nr²SCAN's root mean square force on the melted atoms was 0.21 eV/Å before it relaxed them. The largest force left in a cell has a median of 0.10 eV/Å, and is at most 1.95.", "notes_on_the_results": {"known_limit": "Where our DFT code holds a lanthanide's 4f shell in the core, it uses pslibrary's PAW files with an added f projector. That projector was set by agreement with VASP, so a repeat in VASP isn't wholly independent. "}, "run_times": ["melt and quench of 2 cells with the learned potential PET-MAD, 64 runs (164 atoms): 3,037 to 5,929 s each on 4 vCPUs (AMD EPYC, Intel Xeon).", "r²SCAN relaxation in our DFT code, 127 runs (164 atoms): 94 to 840 s each on 16 vCPUs (AMD EPYC, Intel Xeon).", "HSE06 single point in our DFT code, 4 runs (164 atoms): 530 to 1,198 s each on 16 vCPUs (AMD EPYC, Intel Xeon)."]}